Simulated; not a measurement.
{"formula": "RbMg(CO3)F", "space_group": "P-62m", "property": "orbital make-up of the electronic states", "method": {"name": "r²SCAN, with Löwdin's projections of the states", "program": "our DFT code", "known_error": "In our tests on 61 crystals, our DFT code and VASP agreed within 0.05 eV on a centre and 1 point on a share nine times in ten, but another choice of orbitals often changes a share by 10 to 60% of itself, and typically moves a centre by 0.1 eV, or by 0.3 for an early metal's d and 0.7 for a metal's p."}, "notes": ["Our DFT code projects the states on free atoms' orbitals, made orthogonal by Löwdin's method, and our own script averages over energy, so counts and shares are approximate.", "A shell's centre is the mean energy of the middle 80% of its filled states, over all its element's atoms, and its marks are the means around their 10% and 90% points. Its count includes its share of the bonds, so a formally empty shell has one too.", "What a shell has below the lowest energy that is counted, as in the 2s bands of N, O and F, is left out, so its count can be short.", "Energies are from the valence-band top, and states are counted down to −12 eV, or −17 for Rb 4p. A shell may have gaps between its marks, so its centre is a mean and needn't be a level. Weight in a distant band can pull a mark far out, and the centre too.", "The shares of the highest filled and the lowest empty state are means over any states that are degenerate with them. Those within 0.3 eV can differ, since a flatter band nearby can outweigh that state.", "These states are calculated without spin–orbit coupling, which would split Rb 4p.", "The remaining notes are on the crystal's structure and ground state.", "The gap in r²SCAN is typically 20 to 30% too narrow, by our tests."], "caution": "Some of these results are doubtful; see the notes after them.", "values": {"filled_shells": {"Rb 4p": {"electrons_per_atom": 6.0, "centre_eV": -9.01, "lower_mark_eV": -9.3, "upper_mark_eV": -8.3}, "C 2p": {"electrons_per_atom": 1.4, "centre_eV": -6.1, "lower_mark_eV": -6.8, "upper_mark_eV": -5.4}, "O 2p": {"electrons_per_atom": 4.9, "centre_eV": -3.28, "lower_mark_eV": -7.4, "upper_mark_eV": -0.9}, "F 2p": {"electrons_per_atom": 5.9, "centre_eV": -3.14, "lower_mark_eV": -4.1, "upper_mark_eV": -2.1}}, "shares_within_0.3_eV_of_the_valence_band_top_percent": {"O 2p": 99, "the rest": 1}, "shares_within_0.3_eV_of_the_conduction_band_bottom_percent": {"C 2p": 5, "O 2p": 4, "the rest": 91}, "shares_of_the_highest_filled_state_percent": {"O 2p": 99, "the rest": 1}, "shares_of_the_lowest_empty_state_percent": {"the rest": 100}}, "structure": {"cell": {"a": 9.017, "c": 3.934}, "sites": [["Rb", "3f", 0.3846, 0, 0], ["Mg", "3g", 0.7211, 0, 0.5], ["C", "1b", 0, 0, 0.5], ["C", "2d", "1/3", "2/3", 0.5], ["O", "3g", 0.1425, 0, 0.5], ["O", "6k", 0.2012, 0.6849, 0.5], ["F", "3f", 0.7233, 0, 0]], "relaxed_in": "r²SCAN", "starting_structure": "a measured one from the Crystallography Open Database"}, "ground_state": {"method": "r²SCAN", "program": "our DFT code", "energy_above_hull_meV_per_atom": 0, "magnetic_order": "none"}, "notes_on_the_results": {"notes": ["The highest energy at which Rb 4p holds most of the states is −8.74 eV, with no empty range between that and the next filled states.", "The rest of the states lies in shells that aren't named, such as most elements' outer s, or in no orbital, as between the atoms. At the conduction-band bottom it is so large that the named shells are a poor description. Most metals' empty p shells aren't projected on, so their neighbours' counts and shares take in part of that weight."]}, "run_times": {"this_property": ["Our DFT code, r²SCAN single point with density of states (21 atoms, 112 k-points, 686-point k-mesh for the density of states): 30 s on 16 vCPUs (AMD EPYC)."]}}